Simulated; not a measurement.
{"formula": "Mg2Si", "space_group": "Fm-3m", "property": "an insulator's gap by self-consistent GW, with excitons in the screening", "method": {"name": "QSGW with the vertex, starting from the crystal as relaxed in r²SCAN", "program": "VASP 6.6.1; our DFT code", "as_run": ["QSGW with the vertex, by VASP on top of our DFT code's G₀W₀, on the structure that r²SCAN relaxed in our DFT code, without spin–orbit coupling or phonons. Starting from HSE06, the levels and orbitals are iterated in both G and the screening, first plainly and then with the attraction between electrons and holes in the screening."], "by_quantity": ["band gap, least direct gap: QSGW with the vertex"], "in_general": "Quasiparticle self-consistent GW, with a vertex that adds the attraction between electrons and holes to its screening, and so removes most of plain QSGW's excess. A like method missed measured gaps by 0.3 eV on average over 101 crystals (Großmann and colleagues, 2025). Spin–orbit coupling and phonons, which both narrow gaps, are left out. Our DFT code calculates the first step and VASP the further cycles. Our own scripts extrapolate the first step in plane waves and k-points, add the cycles' change, corrected for their coarse mesh, and interpolate onto denser bands."}, "notes": ["QSGW with the vertex, by VASP on top of our DFT code's G₀W₀, on the structure that r²SCAN relaxed in our DFT code, without spin–orbit coupling or phonons. Starting from HSE06, the levels and orbitals are iterated in both G and the screening, first plainly and then with the attraction between electrons and holes in the screening.", "The attraction between electrons and holes makes the electrons screen more strongly, and that is what narrows the gap."], "structure": {"cell": {"a": 6.338}, "sites": [["Mg", "8c", 0.25, 0.25, 0.25], ["Si", "4a", 0, 0, 0]], "relaxed_in": "r²SCAN", "starting_structure": "a measured one from the Crystallography Open Database"}, "values": {"band_gap_by_QSGW_with_the_vertex_in_eV": 0.76, "least_direct_gap_by_QSGW_with_the_vertex_in_eV": 2.47}, "notes_on_the_results": {"notes": ["Band gap by QSGW with the vertex: 0.76 eV, indirect, from Γ to X. The least direct gap is 2.47 eV, at Γ.", "Between the two edge states HSE06 gives a gap of 0.56 eV, one step of GW from it gives 0.88, QSGW gives 0.88 and QSGW with the vertex gives 0.76."], "on_the_method": {"caveats": ["The vertex's step is from 27 k-points, with 4 filled bands and 82 empty ones. The numerical error is about ±0.10 eV, its largest part from the first step's extrapolations."], "uncertainty_of_the_calculation": {"band gap": "0.1 eV"}}}, "run_times": {"this_calculation": ["Our DFT code, G₀W₀@HSE06 quasiparticle energies with their ground state, 3 runs (3 atoms, 157 bands, 100 eV screening cutoff): from 6 s (2×2×2 k-mesh) to 2.5 min (7×7×7 k-mesh) on 4 vCPUs (Intel Xeon), summing to 3.4 min.", "Our DFT code, G₀W₀@HSE06 quasiparticle energies with their ground state, 3 runs (3 atoms, 2×2×2 k-mesh): from 30 s (618 bands, 260 eV screening cutoff) to 5.8 min (2,136 bands, 600 eV screening cutoff) on 16 vCPUs (Intel Xeon), summing to 7.8 min.", "Our DFT code, r²SCAN single point with band energies, 2 runs (3 atoms, 7×7×7 k-mesh): 1 s (bands at 24 k-points) and 1 s (bands at 3 k-points) on 4 vCPUs (Intel Xeon)."]}}